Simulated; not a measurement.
{"series": "Core levels of the products of the adsorption of GeH2 on the metals, nitrides and oxides that meet in selective deposition", "what_changes": "the surface", "about": "These values are gathered from the members' own records, and the series may have further members that aren't given here. A pair of members is compared in the methods that have both. The methods disagree on it if two put it in opposite orders, each by more than any stated margin, and it's otherwise too close to tell if one is within that margin. Signs are counted likewise. A percentage is null where the mean size is within the margin. Agreement between methods doesn't show that they're right.", "quantities": [{"quantity": "shift from free GeH2's Ge bonded to 2 H, in eV", "methods_and_checks": ["Plane-wave PAW DFT in VASP 6.6.1, as the difference of total energies with and without a core hole, corrected on a surface for the hole's periodic images. Each functional takes the same structure, which r²SCAN+rVV10 in our DFT code relaxed, mostly from a learned potential's proposal. Each element's binding energies are tied to one measured line, so the functionals' agreement on their size shows little, and it's their changes between members that test them. The runs have a frozen core, and on our test molecules r²SCAN's 2p shifts of Al, Si, P and S were on average 6 to 7% larger than all-electron PySCF's, by up to 0.6 eV, and some metals' were off by as large a share or more. A small shift whose initial- and final-state parts nearly cancel can be off by a larger one. A member with unlike atoms of an element gives the sort that its note names. Unless the quantity names an element, that atom can be of another element from one member to the next, as the one that binds comes first. Outside metals each face has its own zero, its vacuum level, so a change of binding energy between faces includes that of their potentials, and spectra wouldn't show it as it stands. Members can differ in their site and coverage, and their own records have the known errors."], "members": [{"member": "bare Cu(111)", "note": "3d5/2 of Ge, bonded to 3 Cu of the surface; counted from free GeH2's Ge bonded to 2 H; its sort is unchecked against measurements", "r²SCAN": -4.45, "RPBE": -4.46, "PBEsol": -4.17}, {"member": "α-cristobalite SiO₂(101) with 4.9 single silanols per nm²", "note": "3d5/2 of Ge in GeH2, bonded to 2 H, and to O and Si of the surface; counted from free GeH2's Ge bonded to 2 H; its sort is unchecked against measurements", "r²SCAN": -1.16, "HSE06": -1.08, "PBEsol": -1.26}], "agreement": {"margin": 0.1, "all methods": {"on_each_member's_sign": {"agree": 2, "disagree": 0}, "on_each_pair's_order": {"agree": 1, "disagree": 0}}, "PBEsol against r²SCAN": {"on_each_member's_sign": {"agree": 2, "disagree": 0}, "on_each_pair's_order": {"agree": 1, "disagree": 0}, "mean_difference": 0.09, "mean_absolute_difference_as_percent_of_the_mean_size": 6.8, "mean_absolute_difference_in_changes_between_members_as_percent_of_their_mean_size": 11.6}}}, {"quantity": "shift from the substrate's own line, of a surface atom that the species has changed, in eV", "methods_and_checks": ["Plane-wave PAW DFT in VASP 6.6.1, as the difference of total energies with and without a core hole, corrected on a surface for the hole's periodic images. Each functional takes the same structure, which r²SCAN+rVV10 in our DFT code relaxed, mostly from a learned potential's proposal. Each element's binding energies are tied to one measured line, so the functionals' agreement on their size shows little, and it's their changes between members that test them. The runs have a frozen core, and on our test molecules r²SCAN's 2p shifts of Al, Si, P and S were on average 6 to 7% larger than all-electron PySCF's, by up to 0.6 eV, and some metals' were off by as large a share or more. A small shift whose initial- and final-state parts nearly cancel can be off by a larger one. A member with unlike atoms of an element gives the sort that its note names. Unless the quantity names an element, that atom can be of another element from one member to the next, as the one that binds comes first. Outside metals each face has its own zero, its vacuum level, so a change of binding energy between faces includes that of their potentials, and spectra wouldn't show it as it stands. Members can differ in their site and coverage, and their own records have the known errors."], "members": [{"member": "bare Cu(111)", "note": "2p3/2 of surface Cu bonded to 9 Cu, and to Ge of the species; its sort is unchecked against measurements", "r²SCAN": 0.07, "RPBE": 0.08, "PBEsol": 0.08}, {"member": "α-cristobalite SiO₂(101) with 4.9 single silanols per nm²", "note": "2p3/2 of surface Si bonded to 3 O, and to Ge of the species; its sort is unchecked against measurements", "r²SCAN": -0.65, "HSE06": -0.64, "PBEsol": -0.57}], "agreement": {"margin": 0.1, "all methods": {"on_each_member's_sign": {"agree": 1, "disagree": 0, "too_close_to_tell": 1}, "on_each_pair's_order": {"agree": 1, "disagree": 0}}, "PBEsol against r²SCAN": {"on_each_member's_sign": {"agree": 1, "disagree": 0, "too_close_to_tell": 1}, "on_each_pair's_order": {"agree": 1, "disagree": 0}, "mean_difference": 0.045, "mean_absolute_difference_as_percent_of_the_mean_size": 12.5, "mean_absolute_difference_in_changes_between_members_as_percent_of_their_mean_size": 9.7}}}]}